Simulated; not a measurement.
{"formula": "Rb2UPuO6", "space_group": "Fm-3m", "property": "Bader charges", "method": {"name": "r²SCAN+U (U = 1 eV on uranium and 1 eV on Pu), with Bader's analysis of the density", "program": "our DFT code", "known_error": "In our tests on over 100 crystals, our DFT code's and VASP's mean charges of an element differed by 0.01 e in the median, and by about 0.3 e at most, in perchlorates, where our DFT code's match a calculation with all the electrons."}, "notes": ["A Bader charge is not an oxidation state: in a salt it's usually smaller, and in an alloy it also counts how the atoms share the space.", "Our own script averages the atoms' charges, and gives any maximum of the density on a bond between two like atoms of a non-metal or metalloid to those atoms.", "The values leave out spin–orbit coupling.", "The remaining notes are on the crystal's structure and ground state.", "In our tests on UO₂, CeO₂ and CeF₃, the gap in r²SCAN+U was about 1 to 3 eV too narrow (against the measured gaps in Chen and Kaltsoyannis, J. Phys. Chem. C 126, 11426, 2022; Lukens et al., Chemical Science, 2023; and Itoh et al., Journal of Luminescence, 2009).", "With spin–orbit coupling a gap in r²SCAN+U is usually too narrow, so it needn't be nearer the real one than the gap without.", "r²SCAN+U can choose the wrong magnetic order, or give one to a crystal that really has none."], "caution": "The crystal's structure or ground state is in some doubt; see the notes after the results.", "values": {"mean_charges_e": {"Rb": 0.84, "U": 3.0, "Pu": 2.49, "O": -1.2}, "mean_basin_volumes_Å3": {"Rb": 22.3, "U": 14.1, "Pu": 16.2, "O": 14.7}}, "structure": {"cell": {"a": 8.678}, "sites": [["Rb", "8c", 0.25, 0.25, 0.25], ["U", "4a", 0, 0, 0], ["Pu", "4b", 0.5, 0.5, 0.5], ["O", "24e", 0.2414, 0, 0]], "relaxed_in": "r²SCAN+U (U = 1 eV on uranium and 1 eV on Pu)", "starting_structure": "a calculated one from the Alexandria database"}, "ground_state": {"method": "r²SCAN+U", "program": "our DFT code", "energy_above_hull_meV_per_atom": 55, "magnetic_order": "ferromagnetic"}, "notes_on_the_results": {"notes": ["The remaining notes are on the crystal's structure and ground state.", "The ground state's moments on plutonium are the spins alone, without the orbital moments that spin–orbit coupling brings. The real moments on plutonium, and their order, may be quite different, or they may vanish.", "An order of the f orbitals strains the crystal by up to 0.5% and shifts atoms by up to 0.01 Å, which is averaged out in the structure that is given."]}, "run_times": {"this_property": ["Our DFT code, r²SCAN+U single point with Bader charges (10 atoms, 8×8×8 k-mesh, spin-polarised): 30 s on 16 vCPUs (Intel Xeon)."]}}